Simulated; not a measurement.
{"formula": "Sr2Au4Sn3Ge", "space_group": "P-4m2", "property": "Bader charges", "method": {"name": "r²SCAN, with Bader's analysis of the density", "program": "our DFT code", "known_error": "In our tests on over 100 crystals, our DFT code's and VASP's mean charges of an element differed by 0.01 e in the median, and by about 0.3 e at most, in perchlorates, where our DFT code's match a calculation with all the electrons."}, "notes": ["Sites are numbered by element in the order of the structure's list, and are given only where an element's atoms differ by 0.05 e or more.", "A Bader charge is not an oxidation state: in a salt it's usually smaller, and in an alloy it also counts how the atoms share the space.", "Our own script averages the atoms' charges, and gives any maximum of the density on a bond between two like atoms of a non-metal or metalloid to those atoms.", "Electrons between the atoms, as in an electride, count as an atom's unless the density has a maximum there.", "The values leave out spin–orbit coupling."], "structure": {"cell": {"a": 4.691, "c": 11.072}, "sites": [["Sr", "2g", 0, 0.5, 0.2472], ["Au", "1a", 0, 0, 0], ["Au", "1b", 0.5, 0.5, 0], ["Au", "2g", 0, 0.5, 0.6258], ["Sn", "1c", 0.5, 0.5, 0.5], ["Sn", "2g", 0, 0.5, 0.8683], ["Ge", "1d", 0, 0, 0.5]], "relaxed_in": "r²SCAN", "starting_structure": "a calculated one from the Alexandria database"}, "values": {"mean_charges_e": {"Sr": 1.45, "Au": -0.99, "Sn": 0.33, "Ge": 0.05}, "charges_of_unlike_sites_e": {"Au1": -0.88, "Au2": -0.87, "Au3": -1.1, "Sn1": 0.38, "Sn2": 0.3}, "mean_basin_volumes_Å3": {"Sr": 20.2, "Au": 27.6, "Sn": 23.7, "Ge": 21.6}}, "ground_state": {"method": "r²SCAN", "program": "our DFT code", "energy_above_hull_meV_per_atom": 19, "magnetic_order": "none"}, "run_times": {"this_property": ["Our DFT code, r²SCAN single point with Bader charges (10 atoms, 384 k-points): 50 s on 4 vCPUs (AMD EPYC)."]}}